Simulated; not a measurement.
{"formula": "NaBH4", "space_group": "P4_2/nmc", "property": "point defect", "of": {"defect": "Fe on Na's site"}, "method": {"name": "r²SCAN supercell at one k-point, searched from several starting structures in PBEsol, corrected for its size, and set against HSE06's band edges", "program": "VASP 6.6.1, with our DFT code for the band edges and the permittivity, and pydefect 0.10.1 for the correction", "known_error": "Twenty-nine levels of Ti to Cu, nearly all in tetrahedral semiconductors, were 0.2 eV from measured ones on average, but both in gaps of over 3.5 eV were 0.8 too high; formation energies were 0.5 eV off for Schottky and Frenkel pairs, nearly all in halides, and a like calculation of neutral oxygen vacancies was 0.8 eV off."}, "notes": ["Charges from +3 to −3 were calculated, in a supercell of 96 atoms whose images lie 10.4 Å apart. There, at one mean-value k-point, away from Γ, VASP relaxed 44 defect structures with PBEsol, and then, with r²SCAN, the best at each charge that the defect held. A relaxation stops, often at its first step in the second functional, once it is predicted to gain under 4 meV more in the first or 8 meV in the second, and that gain is counted. One that runs out of steps may have up to 50 meV left. The size correction (after Kumagai and Oba) uses a static permittivity of 4.9 to 7.6 by axis.", "The remaining notes are on the crystal's structure and ground state.", "The gap in r²SCAN is typically 20 to 30% too narrow, by our tests."], "caution": "Some of these results are doubtful; see the notes after them.", "values": {"stable_charges": null, "transition_levels": null, "formation_energy_with_fermi_level_at_valence_band_top_eV": null, "formation_energy_with_fermi_level_in_mid_gap_eV": null}, "structure": {"origin_choice": 2, "cell": {"a": 4.294, "c": 5.803}, "sites": [["Na", "2a", 0.75, 0.25, 0.75], ["B", "2b", 0.75, 0.25, 0.25], ["H", "8g", 0.25, 0.5175, 0.6295]], "relaxed_in": "r²SCAN", "starting_structure": "a calculated one from the Materials Project"}, "ground_state": {"method": "r²SCAN", "program": "our DFT code", "energy_above_hull_meV_per_atom": 0, "magnetic_order": "none"}, "notes_on_the_results": {"notes": ["The band edges are HSE06's, by our DFT code, 7.6 eV apart. Aligned by the mean electrostatic potential, HSE06's valence-band top lies 0.55 eV below r²SCAN's, and its conduction-band bottom 0.25 eV above r²SCAN's, whose gap is 6.82 eV with the supercell's settings. Unless it is said below, a deep level stays put while those edges move, so its depth changes by that edge's shift.", "The defect's levels aren't settled, since at a charge of +3 and −3 the whole cell rearranged. Started from the same rearrangement, the perfect supercell gains nothing that matters in PBEsol, so the rearrangement is the defect's own, and reaches too far for this cell.", "The study goes on without counting those runs of the defect, so none of the numbers below is settled. As the Fermi level rises through the gap, the defect's charge goes from +3 to +2, then +1, then 0, then −1, then −2. (+3/+2) lies 0.66 eV above the valence-band top and 6.96 eV below the conduction-band bottom. (+2/+1) lies 1.35 eV above the valence-band top and 6.27 eV below the conduction-band bottom. (+1/0) lies 3.69 eV above the valence-band top and 3.93 eV below the conduction-band bottom. (0/−1) lies 6.33 eV above the valence-band top and 1.29 eV below the conduction-band bottom. (−1/−2) lies 6.92 eV above the valence-band top and 0.70 eV below the conduction-band bottom.", "At a charge of +1, with four unpaired electrons and 93% of the atoms' spin on one Fe, it has 8 H at 1.84 to 2.20 Å and 2 B at 2.35 to 2.47 Å, where Na had 12 H at 2.42 to 2.53 Å and 2 B at 2.90 Å (of which 6 H are now 3.20 to 3.49 Å away), and lies 1.1 Å off the site, and 4 H atoms have moved 1.2 to 1.6 Å off their sites. At a charge of 0, with three unpaired electrons and 96% of the atoms' spin on one Fe, it has 6 H at 1.84 to 1.88 Å and 1 B at 2.26 Å, where Na had 12 H at 2.42 to 2.53 Å and 2 B at 2.90 Å (of which 1 B is now 4.05 Å away and 6 H are now 3.37 to 3.61 Å away), and lies 1.4 Å off the site, and 2 H atoms have moved 0.9 Å towards the defect's site. At a charge of +2, with five unpaired electrons and 84% of the atoms' spin on one Fe, it has 8 H at 1.81 to 1.92 Å and 2 B at 2.31 Å, where Na had 12 H at 2.42 to 2.53 Å and 2 B at 2.90 Å (of which 6 H are now 3.10 to 3.49 Å away), and lies 1.1 Å off the site, and 6 H atoms have moved 1.4 to 1.7 Å off their sites. At a charge of +3, with four unpaired electrons and 92% of the atoms' spin on one Fe, it has 9 H at 1.81 to 2.66 Å and 2 B at 2.32 to 2.88 Å, where Na had 12 H at 2.42 to 2.53 Å and 2 B at 2.90 Å (of which 3 H are now 3.39 to 3.73 Å away), and lies 0.6 Å off the site, and 5 H atoms have moved 1.6 to 2.1 Å off their sites, and two H have formed a bond of 0.88 Å. At a charge of −1, with two unpaired electrons and 94% of the atoms' spin on one Fe, it has 6 H at 1.71 to 1.96 Å and 1 B at 2.20 Å, where Na had 12 H at 2.42 to 2.53 Å and 2 B at 2.90 Å (of which 1 B is now 4.28 Å away and 6 H are now 3.51 to 3.96 Å away), and lies 1.7 Å off the site, and one H atom has moved 1.1 Å towards the defect's site.", "Formation energy, not settled: 3.72 eV with the Fermi level in mid-gap (−1.97 eV at the valence-band top and 1.72 eV at the conduction-band bottom), with chemical potentials, counted from the elements at 0 K, of −0.24 eV for Fe and −0.10 eV for Na, in equilibrium with solid FeB from the Materials Project, solid NaH from the Materials Project and solid Na₂B₁₂H₁₂ from the Materials Project. By these energies the crystal can't form from H₂ at 1000 K and 1 bar (−0.71 eV for H), so the growth that needs the least of that gas is taken, whether or not it is the best. Where the energy is below zero, the defect would form until it had moved the Fermi level.", "At a charge of +1 the defect can capture an electron from the conduction-band bottom, which frees 3.93 eV. Its luminescence isn't settled, since its levels aren't, so these numbers are only for information. The atoms then rearrange, by 14.0 amu^½ Å in mass-weighted distance, and give 1.10 eV to phonons, so the emission peaks at 2.84 eV. Of that relaxation, 0.52 eV is the correction for the cell's size, mostly for the ions' polarisation beyond it. The motion and its forces are only those within the cell. An atom moves by 1.5 Å or more, so that distance is too long if a like site lies nearer. By the forces that set off that motion, the phonons' mean energy is 69 meV, and so the Huang–Rhys factor is 16. That makes the band 0.65 eV wide at half its height in the cold, and 0.69 eV at 300 K. The two states' parabolas cross 1.8 eV up, which is the classical barrier to capture without light. Any error in HSE06's gap passes into these energies.", "At a charge of +3 and −3 at least one starting structure didn't settle, or rearranged the whole cell, and is left out. Where Fe has a partly filled d or f shell, its levels are less sure, since r²SCAN misplaces such a shell.", "These further numbers aren't settled. States at a charge of +3 and −3 aren't counted, since the whole cell rearranged. If they are counted, then by r²SCAN's own states, at +3, +2, +1, 0, −1, −2 and −3, (+3/+2) lies 0.74 eV above the valence-band top, and the uncounted state at a charge of −3 misses being stable by 0.78 eV.", "No charge more positive than +3 was calculated, though it may reach one, so a level may be missing, and the formation energy too high. Only the nearest neighbours are listed, so longer bonds may be left out.", "The remaining notes are on the crystal's structure and ground state.", "The crystal's relaxation began in space group P-42_1c with 12 atoms in the primitive cell, and ended within 0.03 Å of the higher symmetry of space group P4_2/nmc."]}, "run_times": {"this_property": ["Our DFT code, r²SCAN single point, 2 runs (12 atoms): 4 s (96 k-points) and 6 s (360 k-points) on 4 vCPUs (Intel Xeon).", "Our DFT code, HSE06 single point with band energies (12 atoms, 54 k-points, bands at 4 k-points): 17 s on 16 vCPUs (AMD EPYC).", "Our DFT code, r²SCAN single point with band energies (12 atoms, 245 k-points, bands at 4 k-points): 5 s on 4 vCPUs (Intel Xeon).", "Our DFT code, r²SCAN DFPT Γ-point phonons, permittivity and Born charges with their ground state (12 atoms, 96 k-points, further k-points of its own for the field's response): 15 s on 16 vCPUs (AMD EPYC).", "pydefect, finite-size charge corrections, 52 runs: 2 to 4 s each on 4 vCPUs, summing to 2.3 min.", "Its runs, timed or not, include those on the perfect crystal, and any on an element, but not those behind its hull of competing phases."]}}